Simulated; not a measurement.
{"formula": "SrCa2Al4", "space_group": "Immm", "property": "orbital make-up of the electronic states", "method": {"name": "r²SCAN, with Löwdin's projections of the states", "program": "our DFT code", "known_error": "In our tests on 61 crystals, our DFT code and VASP agreed within 0.05 eV on a centre and 1 point on a share nine times in ten, but another choice of orbitals often changes a share by 10 to 60% of itself, and typically moves a centre by 0.1 eV, or by 0.3 for an early metal's d and 0.7 for a metal's p."}, "notes": ["Our DFT code projects the states on free atoms' orbitals, made orthogonal by Löwdin's method, and our own script averages over energy, so counts and shares are approximate.", "A shell's centre is the mean energy of the middle 80% of its filled states, over all its element's atoms, and its marks are the means around their 10% and 90% points. Its count includes its share of the bonds, so a formally empty shell has one too.", "Energies are from the Fermi level, and states are counted down to −17 eV. A shell may have gaps between its marks, so its centre is a mean and needn't be a level. Weight in a distant band can pull a mark far out, and the centre too.", "Densities of states are of both spins, and are converged to about 5%, except beside narrow peaks and in dips. Those at the Fermi level are averaged over about 0.1 eV, so beside a steep edge they take in its tail.", "The rest of the states lies in shells that aren't named, such as most elements' outer s, or in no orbital, as between the atoms. Most metals' empty p shells aren't projected on, so their neighbours' counts and shares take in part of that weight.", "The empty d shells of Sr and Ca are projected on for the shares, and not for the counts.", "The d shells of Sr and Ca are wide enough to take in part of the neighbours' states, so their weight at the Fermi level can be too high."], "structure": {"cell": {"a": 4.18, "b": 4.567, "c": 19.992}, "sites": [["Sr", "2a", 0, 0, 0], ["Ca", "4j", 0.5, 0, 0.3089], ["Al", "4i", 0, 0, 0.4321], ["Al", "4j", 0.5, 0, 0.1396]], "relaxed_in": "r²SCAN", "starting_structure": "a calculated one from the Alexandria database"}, "values": {"filled_shells": {"Al 3p": {"electrons_per_atom": 2.7, "centre_eV": -1.82, "lower_mark_eV": -4.9, "upper_mark_eV": -0.4}}, "states_at_the_fermi_level_per_eV_per_atom": 0.49, "mean_states_per_eV_per_atom_in_ranges_from_the_fermi_level": {"−1.5 to 0 eV": 0.62, "−0.3 to 0 eV": 0.46, "0 to 0.3 eV": 0.44, "0 to 1.5 eV": 0.58}, "shares_at_the_fermi_level_percent": {"Al 3p": 53, "Ca 3d": 23, "Sr 4d": 15, "the rest": 9}, "states_at_the_fermi_level_per_eV_per_atom_of_its_element": {"Sr 4d": 0.52, "Ca 3d": 0.4, "Al 3p": 0.46}}, "ground_state": {"method": "r²SCAN", "program": "our DFT code", "energy_above_hull_meV_per_atom": 63, "magnetic_order": "none"}, "notes_on_the_results": {"notes": ["Within 1.5 eV of the Fermi level the density of states, per eV and atom and averaged over about 0.1 eV, is highest (0.87) at −0.95 eV. It stays above half of that from −2.03 to +0.23 eV, which reaches beyond those 1.5 eV. Within 1.5 eV of the Fermi level it is lowest (0.43) at +0.30 eV."]}, "run_times": {"this_property": ["Our DFT code, r²SCAN single point with density of states, 2 runs (7 atoms, 9×9×9 k-mesh, 16×16×16 k-mesh for the density of states): 19 to 21 s each on 16 vCPUs (AMD EPYC).", "Of these, the runs added for the analysis of the shells (methods run: r²SCAN) used 5.6 vCPU-minutes.", "Of these, the runs added for the analysis of the Fermi level (methods run: r²SCAN) used 5.1 vCPU-minutes.", "A calculation may also rest on runs that weren't added for it."]}}